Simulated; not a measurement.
{"formula": "RbCdCl2F", "space_group": "P4/mmm", "property": "relaxed structure and formation energy", "method": {"name": "r²SCAN+rVV10", "program": "dft"}, "notes": ["A learned potential took the relaxation's first steps, and DFT finished it. No distortion of lower symmetry was looked for, except any that an order of spins or orbitals brings, so the crystal may be unstable against one.", "The hull is built from a list of measured and predicted phases of these elements, in the same method. Most of those were relaxed by a learned potential and then loosely by DFT, which in a few left the potential's cell as it was.", "The formation energy is relative to bcc Rb, hcp Cd, Cl₂ molecules and F₂ molecules.", "Our list of phases has no other structure of this formula, so none was compared.", "The gap of a halide in r²SCAN+rVV10 is typically 25 to 35% too narrow, by our tests."], "values": {"formation_energy_eV_per_atom": -2.11, "energy_above_hull_meV_per_atom": 33, "cohesive_energy_eV_per_atom": 3.24, "band_gap_eV": 3.16, "gap_is_direct": false, "least_direct_gap_eV": 3.95, "density_g_per_cm3": 4.0, "volume_Å3_per_atom": 23.87, "magnetic_order": "none", "dimensions_of_bonding": 3, "is_polar": false, "nearest_neighbours_Å": {"Cd–F": 2.17, "Cd–Cl": 2.62, "Rb–Cl": 3.4}, "neighbours": {"Rb": "8 Cl at 3.40 Å [RbCl₈ cube]", "Cd": "2 F at 2.17 Å (180° apart) and 4 Cl at 2.62 Å [CdF₂Cl₄ octahedron]", "Cl": "2 Cd at 2.62 Å (180° apart) and 4 Rb at 3.40 Å", "F": "2 Cd at 2.17 Å (180° apart)"}, "shortest_distances_of_other_pairs_Å": {"Rb–F": 3.71}, "lowest_mixture_of_other_formulas": [{"formula": "RbCdCl3", "space_group": "Pnma", "share_of_atoms": 0.5, "formation_energy_eV_per_atom": -1.829, "structure_is_from": "the Materials Project"}, {"formula": "Rb2CdCl2F2", "space_group": "I4/mmm", "share_of_atoms": 0.35, "formation_energy_eV_per_atom": -2.425, "structure_is_from": "Alexandria"}, {"formula": "CdF2", "space_group": "Fm-3m", "share_of_atoms": 0.15, "formation_energy_eV_per_atom": -2.529, "structure_is_from": "the Materials Project"}], "energy_above_that_mixture_meV_per_atom": 33}, "structure": {"cell": {"a": 5.246, "c": 4.336}, "sites": [["Rb", "1a", 0, 0, 0], ["Cd", "1d", 0.5, 0.5, 0.5], ["Cl", "2e", 0, 0.5, 0.5], ["F", "1c", 0.5, 0.5, 0]], "relaxed_in": "r²SCAN+rVV10", "before_relaxation": {"source": "a calculated one, made by putting other elements into a structure from the Materials Project or the Crystallography Open Database and relaxing it with the learned potential PET-OMat", "space_group": "P4/mmm", "cell": {"a": 5.369, "c": 4.437}, "sites": [["Rb", "1a", 0, 0, 0], ["Cd", "1d", 0.5, 0.5, 0.5], ["Cl", "2e", 0, 0.5, 0.5], ["F", "1c", 0.5, 0.5, 0]]}}, "notes_on_the_results": {"notes": ["Through its 4 Cl and 2 F, Cd shares corners with 6 Cd (Cd–F/Cl–Cd 180°). That count leaves out Rb.", "No moments survive from a start with parallel spins.", "The band gap is indirect, from A to Γ. The least direct gap lies at Γ."], "on_the_method": {"known_error": "On compounds with a large volume per atom in our tests, it missed measured formation enthalpies by 0.06 eV per atom and volumes by 1.7% on average. Its competing phases and elements may have used any of our builds. Put on one zero, their energies agreed within 0.13 meV per atom in nine of ten, but about one magnetic run in fifty ended in another state."}}, "run_times": {"relaxation_and_ground_state": ["The learned potential PET-MAD, first guess at the structure, which DFT may not use (5 atoms): 10 s on 4 vCPUs (AMD EPYC).", "r²SCAN+rVV10 single point, 2 runs (5 atoms): 7 s (72 k-points, spin-polarised) and 7 s (300 k-points) on 4 vCPUs (Intel Xeon).", "r²SCAN+rVV10 relaxation (5 atoms, 72 k-points, 5 steps): 13 s on 4 vCPUs (Intel Xeon).", "r²SCAN+rVV10 single point with band energies, 2 runs (5 atoms, 72 k-points): 7 s (bands at 59 k-points) and 9 s (bands at 6 k-points) on 4 vCPUs (Intel Xeon).", "Together these used 3.5 vCPU-minutes."]}}